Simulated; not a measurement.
{"formula": "Li2(OH)Cl", "space_group": "P4mm", "property": "refractive index and optical absorption", "method": {"name": "r²SCAN+rVV10 by independent particles, moved to HSE06's gap, without excitons, local fields, phonons or spin–orbit coupling", "program": "dft", "known_error": "In our tests on 54 crystals with direct gaps over 1.2 eV, it missed the refractive index measured below the gap by 3% on average, while Abbe numbers were about a quarter too high, and absorption near the edge was often only half the measured."}, "notes": ["The onsets share the error of HSE06's gap. In our tests on 19 crystals other than halides to which it gave over 6 eV, HSE06 missed the measured gap, mostly an edge of absorption, by 0.65 eV on average, and was usually too narrow.", "The remaining notes are on the crystal's structure and ground state.", "The gap in r²SCAN+rVV10 is typically 20 to 30% too narrow, by our tests."], "values": {"refractive_index_at_long_wavelengths": 1.62, "electronic_permittivity": 2.64, "refractive_index_at_589_nm": 1.64, "refractive_index_at_589_nm_by_polarisation": {"across c": 1.63, "along c": 1.66}, "birefringence_at_long_wavelengths": 0.033, "birefringence_at_589_nm": 0.033, "abbe_number": 58, "onset_of_direct_absorption_at_1_per_μm_eV": 7.13, "onset_above_band_gap_eV": 0.07, "onset_of_direct_absorption_at_10_per_μm_eV": 7.79, "direct_absorption_at_589_nm_per_μm": 0, "efficiency_of_an_ideal_solar_cell_0.5_μm_thick_by_direct_absorption_percent": 0.0}, "structure": {"cell": {"a": 3.883, "c": 3.724}, "sites": [["Li", "2c", 0.5, 0, 0], ["O", "1a", 0, 0, 0.0906], ["H", "1a", 0, 0, 0.3499], ["Cl", "1b", 0.5, 0.5, 0.5858]], "relaxed_in": "r²SCAN+rVV10", "starting_structure": "a calculated one from the Alexandria database"}, "ground_state": {"method": "r²SCAN+rVV10", "program": "dft", "energy_above_hull_meV_per_atom": 6, "magnetic_order": "none"}, "notes_on_the_results": {"notes": ["Every transition is moved up by 0.96 eV, which makes the least direct gap 7.11 eV, as in HSE06. The band gap in HSE06 is 7.05 eV, and without phonons nothing is absorbed between the two.", "The transition across r²SCAN+rVV10's least direct gap, at Γ, is allowed: its Kane energy 2|p|²/m is 5.08 eV, as a mean over polarisations (7.6 across c and 0.00 along c). That is summed over the 2 transitions within about 0.03 eV of the lowest.", "Some polarisation reaches 1 per μm at 7.12 eV, and at 7.94 eV all of them do, a spread of 0.82 eV. By axis, it is first reached at 7.12 eV across c and 7.94 eV along c.", "Up to 14 eV, the mean ε₂, smoothed by 0.1 eV, has peaks of 4.7 at 10.1 eV, 5.1 at 12.0 eV and 4.6 at 13.0 eV."]}, "run_times": {"this_property": ["HSE06 single point with band energies (5 atoms, 5×5×5 k-mesh, bands at 4 k-points): 8 s on 16 vCPUs (Intel Xeon).", "r²SCAN+rVV10 single point with independent-particle optics (5 atoms, 288 k-points, 25 bands, k·p interpolation between the k-points): 20 s on 4 vCPUs (Intel Xeon).", "r²SCAN+rVV10 single point with independent-particle optics (5 atoms, 288 k-points, 1 k-point for the optics, 11 empty bands): 9 s on 4 vCPUs (Intel Xeon).", "Together these used 4.1 vCPU-minutes."]}}